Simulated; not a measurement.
{"material": "amorphous Sc₀.₉Y₀.₁O₁.₅ on 4H-SiC", "family": "amorphous insulators on GaN and silicon carbide", "design": {"channel": "4H-SiC", "host": "Sc", "guest": "Y", "share": 0.1, "nitrogen": 0}, "what": "one periodic stack of partly crystallised Sc₀.₉Y₀.₁O₁.₅ and 4H-SiC(0001), with two interfaces", "formula": "Sc36Y4C120H24O72Si120", "method": "Quenched from the melt with the learned potential PET-MAD, and partly relaxed in r²SCAN with the channel's inner planes held. The barriers use this stack's line-up, HSE06 edges for the channel, and dielectric-dependent PBE0 edges for the vibrating glass. The channel is two mirrored halves, whose backs are capped with hydrogen and face each other across a gap.", "check_against_measurements": {"summary": "Barriers for holes were compared with 18 photoemission values from three groups, mostly of simple oxides on GaN. A change of insulator within one group's values was 0.63 eV off, against 1.03 eV for predicting no change, but among the metal oxides alone it was hardly better than predicting no change. Barriers for electrons failed the same check (1.6 eV off, no better than no change), and oxynitrides, the interface's own dipole and the other properties are unchecked.", "properties": {"barrier for holes": {"bar": "missed, with an error in a change of 0.63 eV, where 0.5 was allowed and predicting no change gives 1.03", "least_change_taken_as_resolved": "0.65 eV"}}, "failed": {"barrier for electrons": "an error in a change of 1.63 eV, against a bar of 0.50 and 1.60 for predicting no change"}}, "known_limit": "Against 12 measured cases on GaN and SiC, ten of this method's conduction edges were within about 0.8 eV, as often high as low. MgO's was about 3 eV too low, and that of an oxide of Al and Ti 1.5 eV too high. So a change in the barrier for electrons between insulators was no better than predicting none.", "caveats": ["By our own rule, a cell is partly crystallised if its cations' strongest Bragg peak is over half a perfect crystal's. Glassy ones have 0.15 to 0.4 of it, and some lie between.", "The hybrid's gaps of these glasses can miss those of real films by about 2 eV either way. Silica's is 9.9 eV against a measured 8.9 (Afanas'ev and Stesmans, 2000), and MgO's barriers on GaN are 2.3 eV for holes and 0.1 for electrons, against a measured 1.2 and 2.8 (Supardan and colleagues, 2019)."], "quench_ps": 13.8, "partly_crystallised": true, "strongest_bragg_peak_of_the_cations": 0.736, "barriers_ev": {"electrons": 0.454, "holes": 2.368}, "r2scan_gap_at_one_k_point_ev": 2.824, "largest_force_left_ev_angstrom": 0.1, "structure_from_learned_potential": {"lattice_angstrom": [[9.228, 5.328, 0.0], [-9.228, 5.328, 0.0], [0.0, 0.0, 43.614]], "sites_fractional": [["Si", 0.0062, 0.5022, 0.6287], ["Si", 0.1656, 0.8317, 0.6292], ["Si", 0.0014, 0.9998, 0.6292], ["Si", 0.1665, 0.3331, 0.6289], ["Si", 0.3391, 0.6768, 0.6281], ["Si", 0.3333, 0.169, 0.6292], ["Si", 0.5001, 0.5063, 0.6278], ["Si", 0.6686, 0.8362, 0.6291], ["Si", 0.5044, 0.0086, 0.6287], ["Si", 0.6645, 0.3384, 0.628], ["Si", 0.8348, 0.6667, 0.6292], ["Si", 0.8344, 0.1718, 0.6304], ["C", 0.1693, 0.6697, 0.6137], ["C", 0.3331, 0.0015, 0.6152], ["C", 0.1668, 0.1669, 0.6144], ["C", 0.332, 0.5038, 0.6144], ["C", 0.5054, 0.8408, 0.6139], ["C", 0.4975, 0.3362, 0.6138], ["C", 0.6698, 0.6705, 0.6143], ["C", 0.8354, 0.0039, 0.6155], ["C", 0.6699, 0.173, 0.6143], ["C", 0.8365, 0.5018, 0.6147], ["C", 0.0003, 0.8339, 0.6144], ["C", 0.0008, 0.3339, 0.6144], ["Si", 0.167, 0.6672, 0.5707], ["Si", 0.3331, 0.0001, 0.5712], ["Si", 0.1667, 0.1666, 0.5709], ["Si", 0.3326, 0.5004, 0.5709], ["Si", 0.5011, 0.8347, 0.5707], ["Si", 0.4991, 0.3335, 0.5706], ["Si", 0.6675, 0.6676, 0.5709], ["Si", 0.8336, 0.0008, 0.5714], ["Si", 0.6676, 0.1677, 0.5709], ["Si", 0.834, 0.5003, 0.571], ["Si", 0.9999, 0.8334, 0.571], ["Si", 0.9998, 0.3332, 0.571], ["C", 0.1667, 0.5, 0.5563], ["C", 0.3333, 0.8333, 0.5563], ["C", 0.1667, 1.0, 0.5563], ["C", 0.3333, 0.3333, 0.5563], ["C", 0.5, 0.6667, 0.5563], ["C", 0.5, 0.1667, 0.5563], ["C", 0.6667, 0.5, 0.5563], ["C", 0.8333, 0.8333, 0.5563], ["C", 0.6667, 1.0, 0.5563], ["C", 0.8333, 0.3333, 0.5563], ["C", 0.0, 0.6667, 0.5563], ["C", 0.0, 0.1667, 0.5563], ["Si", 0.1667, 0.5, 0.5129], ["Si", 0.3333, 0.8333, 0.5129], ["Si", 0.1667, 1.0, 0.5129], ["Si", 0.3333, 0.3333, 0.5129], ["Si", 0.5, 0.6667, 0.5129], ["Si", 0.5, 0.1667, 0.5129], ["Si", 0.6667, 0.5, 0.5129], ["Si", 0.8333, 0.8333, 0.5129], ["Si", 0.6667, 1.0, 0.5129], ["Si", 0.8333, 0.3333, 0.5129], ["Si", 0.0, 0.6667, 0.5129], ["Si", 0.0, 0.1667, 0.5129], ["C", 0.1667, 0.6667, 0.4984], ["C", 0.3333, 0.0, 0.4984], ["C", 0.1667, 0.1667, 0.4984], ["C", 0.3333, 0.5, 0.4984], ["C", 0.5, 0.8333, 0.4984], ["C", 0.5, 0.3333, 0.4984], ["C", 0.6667, 0.6667, 0.4984], ["C", 0.8333, 0.0, 0.4984], ["C", 0.6667, 0.1667, 0.4984], ["C", 0.8333, 0.5, 0.4984], ["C", 0.0, 0.8333, 0.4984], ["C", 0.0, 0.3333, 0.4984], ["Si", 0.1667, 0.6667, 0.4551], ["Si", 0.3333, 0.0, 0.4551], ["Si", 0.1667, 0.1667, 0.4551], ["Si", 0.3333, 0.5, 0.4551], ["Si", 0.5, 0.8333, 0.4551], ["Si", 0.5, 0.3333, 0.4551], ["Si", 0.6667, 0.6667, 0.4551], ["Si", 0.8333, 0.0, 0.4551], ["Si", 0.6667, 0.1667, 0.4551], ["Si", 0.8333, 0.5, 0.4551], ["Si", 0.0, 0.8333, 0.4551], ["Si", 0.0, 0.3333, 0.4551], ["C", 1.0, 0.5, 0.4408], ["C", 0.1667, 0.8333, 0.4408], ["C", 0.0, 0.0, 0.4408], ["C", 0.1667, 0.3333, 0.4408], ["C", 0.3333, 0.6667, 0.4408], ["C", 0.3333, 0.1667, 0.4408], ["C", 0.5, 0.5, 0.4408], ["C", 0.6667, 0.8333, 0.4408], ["C", 0.5, 1.0, 0.4408], ["C", 0.6667, 0.3333, 0.4408], ["C", 0.8333, 0.6667, 0.4408], ["C", 0.8333, 0.1667, 0.4408], ["Si", 1.0, 0.5, 0.3974], ["Si", 0.1667, 0.8333, 0.3974], ["Si", 0.0, 0.0, 0.3974], ["Si", 0.1667, 0.3333, 0.3974], ["Si", 0.3333, 0.6667, 0.3974], ["Si", 0.3333, 0.1667, 0.3974], ["Si", 0.5, 0.5, 0.3974], ["Si", 0.6667, 0.8333, 0.3974], ["Si", 0.5, 1.0, 0.3974], ["Si", 0.6667, 0.3333, 0.3974], ["Si", 0.8333, 0.6667, 0.3974], ["Si", 0.8333, 0.1667, 0.3974], ["C", 0.1667, 0.6667, 0.383], ["C", 0.3333, 0.0, 0.383], ["C", 0.1667, 0.1667, 0.383], ["C", 0.3333, 0.5, 0.383], ["C", 0.5, 0.8333, 0.383], ["C", 0.5, 0.3333, 0.383], ["C", 0.6667, 0.6667, 0.383], ["C", 0.8333, 0.0, 0.383], ["C", 0.6667, 0.1667, 0.383], ["C", 0.8333, 0.5, 0.383], ["C", 0.0, 0.8333, 0.383], ["C", 0.0, 0.3333, 0.383], ["H", 0.1667, 0.6667, 0.3584], ["H", 0.3333, 0.0, 0.3584], ["H", 0.1667, 0.1667, 0.3584], ["H", 0.3333, 0.5, 0.3584], ["H", 0.5, 0.8333, 0.3584], ["H", 0.5, 0.3333, 0.3584], ["H", 0.6667, 0.6667, 0.3584], ["H", 0.8333, 0.0, 0.3584], ["H", 0.6667, 0.1667, 0.3584], ["H", 0.8333, 0.5, 0.3584], ["H", 0.0, 0.8333, 0.3584], ["H", 0.0, 0.3333, 0.3584], ["Si", 0.0006, 0.5013, 0.9992], ["Si", 0.1666, 0.8341, 0.9987], ["Si", 0.0011, 0.0004, 0.9992], ["Si", 0.1689, 0.3353, 0.9992], ["Si", 0.3324, 0.6669, 0.0], ["Si", 0.3343, 0.1694, 0.9995], ["Si", 0.5021, 0.5028, 0.0001], ["Si", 0.6677, 0.8338, 0.0002], ["Si", 0.5034, 0.0066, 0.9997], ["Si", 0.6646, 0.3364, 0.0003], ["Si", 0.8349, 0.6683, 0.9988], ["Si", 0.8354, 0.1678, 0.9999], ["C", 0.1666, 0.668, 0.0138], ["C", 0.3334, 0.0015, 0.0135], ["C", 0.1666, 0.1679, 0.0138], ["C", 0.3336, 0.5016, 0.0142], ["C", 0.5003, 0.8351, 0.0137], ["C", 0.4982, 0.3346, 0.015], ["C", 0.6693, 0.6686, 0.0142], ["C", 0.8346, 0.0005, 0.014], ["C", 0.6695, 0.1701, 0.0145], ["C", 0.8351, 0.5025, 0.0139], ["C", 0.0011, 0.8346, 0.0139], ["C", 0.0023, 0.3356, 0.0138], ["Si", 0.1664, 0.6669, 0.0574], ["Si", 0.3332, 0.0003, 0.0572], ["Si", 0.1666, 0.167, 0.0574], ["Si", 0.3331, 0.5, 0.0576], ["Si", 0.5, 0.8336, 0.0574], ["Si", 0.4994, 0.3333, 0.0578], ["Si", 0.6674, 0.667, 0.0575], ["Si", 0.8336, 1.0, 0.0575], ["Si", 0.6672, 0.1672, 0.0576], ["Si", 0.8339, 0.5007, 0.0573], ["Si", 0.0002, 0.8335, 0.0573], ["Si", 0.0005, 0.3339, 0.0574], ["C", 0.1667, 0.5, 0.072], ["C", 0.3333, 0.8333, 0.072], ["C", 0.1667, 1.0, 0.072], ["C", 0.3333, 0.3333, 0.072], ["C", 0.5, 0.6667, 0.072], ["C", 0.5, 0.1667, 0.072], ["C", 0.6667, 0.5, 0.072], ["C", 0.8333, 0.8333, 0.072], ["C", 0.6667, 1.0, 0.072], ["C", 0.8333, 0.3333, 0.072], ["C", 0.0, 0.6667, 0.072], ["C", 0.0, 0.1667, 0.072], ["Si", 0.1667, 0.5, 0.1155], ["Si", 0.3333, 0.8333, 0.1155], ["Si", 0.1667, 1.0, 0.1155], ["Si", 0.3333, 0.3333, 0.1155], ["Si", 0.5, 0.6667, 0.1155], ["Si", 0.5, 0.1667, 0.1155], ["Si", 0.6667, 0.5, 0.1155], ["Si", 0.8333, 0.8333, 0.1155], ["Si", 0.6667, 1.0, 0.1155], ["Si", 0.8333, 0.3333, 0.1155], ["Si", 0.0, 0.6667, 0.1155], ["Si", 0.0, 0.1667, 0.1155], ["C", 0.1667, 0.6667, 0.1299], ["C", 0.3333, 0.0, 0.1299], ["C", 0.1667, 0.1667, 0.1299], ["C", 0.3333, 0.5, 0.1299], ["C", 0.5, 0.8333, 0.1299], ["C", 0.5, 0.3333, 0.1299], ["C", 0.6667, 0.6667, 0.1299], ["C", 0.8333, 0.0, 0.1299], ["C", 0.6667, 0.1667, 0.1299], ["C", 0.8333, 0.5, 0.1299], ["C", 0.0, 0.8333, 0.1299], ["C", 0.0, 0.3333, 0.1299], ["Si", 0.1667, 0.6667, 0.1732], ["Si", 0.3333, 0.0, 0.1732], ["Si", 0.1667, 0.1667, 0.1732], ["Si", 0.3333, 0.5, 0.1732], ["Si", 0.5, 0.8333, 0.1732], ["Si", 0.5, 0.3333, 0.1732], ["Si", 0.6667, 0.6667, 0.1732], ["Si", 0.8333, 0.0, 0.1732], ["Si", 0.6667, 0.1667, 0.1732], ["Si", 0.8333, 0.5, 0.1732], ["Si", 0.0, 0.8333, 0.1732], ["Si", 0.0, 0.3333, 0.1732], ["C", 1.0, 0.5, 0.1875], ["C", 0.1667, 0.8333, 0.1875], ["C", 0.0, 0.0, 0.1875], ["C", 0.1667, 0.3333, 0.1875], ["C", 0.3333, 0.6667, 0.1875], ["C", 0.3333, 0.1667, 0.1875], ["C", 0.5, 0.5, 0.1875], ["C", 0.6667, 0.8333, 0.1875], ["C", 0.5, 1.0, 0.1875], ["C", 0.6667, 0.3333, 0.1875], ["C", 0.8333, 0.6667, 0.1875], ["C", 0.8333, 0.1667, 0.1875], ["Si", 1.0, 0.5, 0.2309], ["Si", 0.1667, 0.8333, 0.2309], ["Si", 0.0, 0.0, 0.2309], ["Si", 0.1667, 0.3333, 0.2309], ["Si", 0.3333, 0.6667, 0.2309], ["Si", 0.3333, 0.1667, 0.2309], ["Si", 0.5, 0.5, 0.2309], ["Si", 0.6667, 0.8333, 0.2309], ["Si", 0.5, 1.0, 0.2309], ["Si", 0.6667, 0.3333, 0.2309], ["Si", 0.8333, 0.6667, 0.2309], ["Si", 0.8333, 0.1667, 0.2309], ["C", 0.1667, 0.6667, 0.2454], ["C", 0.3333, 0.0, 0.2454], ["C", 0.1667, 0.1667, 0.2454], ["C", 0.3333, 0.5, 0.2454], ["C", 0.5, 0.8333, 0.2454], ["C", 0.5, 0.3333, 0.2454], ["C", 0.6667, 0.6667, 0.2454], ["C", 0.8333, 0.0, 0.2454], ["C", 0.6667, 0.1667, 0.2454], ["C", 0.8333, 0.5, 0.2454], ["C", 0.0, 0.8333, 0.2454], ["C", 0.0, 0.3333, 0.2454], ["H", 0.1667, 0.6667, 0.2699], ["H", 0.3333, 0.0, 0.2699], ["H", 0.1667, 0.1667, 0.2699], ["H", 0.3333, 0.5, 0.2699], ["H", 0.5, 0.8333, 0.2699], ["H", 0.5, 0.3333, 0.2699], ["H", 0.6667, 0.6667, 0.2699], ["H", 0.8333, 0.0, 0.2699], ["H", 0.6667, 0.1667, 0.2699], ["H", 0.8333, 0.5, 0.2699], ["H", 0.0, 0.8333, 0.2699], ["H", 0.0, 0.3333, 0.2699], ["O", 0.9246, 0.022, 0.8436], ["O", 0.4756, 0.8238, 0.897], ["O", 0.836, 0.1794, 0.6687], ["Sc", 0.9968, 0.1567, 0.932], ["O", 0.8334, 0.2245, 0.7813], ["O", 0.9902, 0.8282, 0.9092], ["O", 0.3268, 0.1698, 0.9616], ["Sc", 0.1865, 0.9882, 0.6957], ["O", 0.8317, 0.969, 0.7208], ["O", 0.6216, 0.8315, 0.8417], ["O", 0.845, 0.2372, 0.8438], ["O", 0.632, 0.8442, 0.78], ["Sc", 0.7587, 0.0323, 0.7568], ["O", 0.8433, 0.49, 0.9049], ["O", 0.1576, 0.8304, 0.9608], ["O", 0.1363, 0.1061, 0.7262], ["O", 0.8395, 0.6642, 0.667], ["O", 0.3558, 0.7012, 0.6654], ["O", 0.4984, 0.5155, 0.6649], ["Sc", 0.9777, 0.2019, 0.8148], ["O", 0.0027, 0.0005, 0.9612], ["Sc", 0.4729, 0.1554, 0.8742], ["Sc", 0.2872, 0.8133, 0.8739], ["O", 0.6675, 0.8349, 0.6674], ["O", 0.846, 0.7364, 0.844], ["Sc", 0.4609, 0.3342, 0.8109], ["Sc", 0.7874, 0.8502, 0.8125], ["O", 0.3093, 0.171, 0.8422], ["O", 0.9107, 0.5161, 0.8416], ["Sc", 0.4825, 0.6575, 0.8744], ["Sc", 0.9902, 0.417, 0.7549], ["O", 0.8477, 0.7397, 0.7828], ["Sc", 0.2288, 0.2886, 0.7545], ["O", 0.1398, 0.6288, 0.9008], ["Sc", 0.7924, 0.7827, 0.6982], ["O", 0.9934, 0.3258, 0.9096], ["Sc", 0.0091, 0.913, 0.7579], ["O", 0.4334, 0.9777, 0.8431], ["Sc", 0.7942, 0.8022, 0.9301], ["O", 0.128, 0.6137, 0.7289], ["O", 0.3202, 0.167, 0.7796], ["Y", 0.7243, 0.0269, 0.8716], ["Sc", 0.7302, 0.4912, 0.7509], ["O", 0.5105, 0.0111, 0.9624], ["Sc", 0.9711, 0.6905, 0.8117], ["O", 0.9857, 0.8045, 0.718], ["Sc", 0.4644, 0.3601, 0.6923], ["O", 0.8473, 0.4376, 0.7211], ["O", 0.3294, 0.1697, 0.6676], ["Sc", 0.4739, 0.1328, 0.7524], ["O", 0.1259, 0.3619, 0.785], ["O", 0.6555, 0.3387, 0.9638], ["O", 0.9016, 0.5127, 0.7816], ["Sc", 0.2844, 0.9978, 0.8125], ["O", 0.1584, 0.3231, 0.6666], ["O", 0.3071, 0.9841, 0.899], ["O", 0.0064, 0.5052, 0.961], ["Sc", 0.5297, 0.8821, 0.6924], ["Sc", 0.4726, 0.8413, 0.8126], ["Sc", 0.998, 0.429, 0.8696], ["O", 0.0565, 0.315, 0.7255], ["O", 0.4244, 0.7364, 0.7253], ["Sc", 0.3861, 0.3547, 0.9342], ["O", 0.5651, 0.3028, 0.7229], ["O", 0.3596, 0.4329, 0.7233], ["O", 0.1347, 0.3602, 0.8468], ["O", 0.3274, 0.6777, 0.8446], ["Sc", 0.4973, 0.8449, 0.9416], ["O", 0.1733, 0.3376, 0.9608], ["Sc", 0.2777, 0.3106, 0.8711], ["O", 0.5182, 0.0254, 0.6661], ["Sc", 0.9948, 0.1508, 0.6959], ["O", 0.3366, 0.6748, 0.7836], ["O", 0.1348, 0.8438, 0.7814], ["O", 0.3189, 0.9674, 0.7257], ["Sc", 0.9919, 0.6552, 0.931], ["Sc", 0.707, 0.2475, 0.6969], ["Y", 0.2353, 0.5203, 0.6977], ["O", 0.6099, 0.3276, 0.8416], ["O", 0.3246, 0.4791, 0.9044], ["Sc", 0.0062, 0.9102, 0.8664], ["O", 0.416, 0.4649, 0.7835], ["Sc", 0.9924, 0.6339, 0.6957], ["O", 0.4762, 0.3299, 0.8959], ["Y", 0.7093, 0.5215, 0.8724], ["O", 0.0047, 0.9962, 0.6673], ["O", 0.656, 0.6721, 0.8981], ["Y", 0.7675, 0.2869, 0.9317], ["Sc", 0.7729, 0.342, 0.8129], ["O", 0.1336, 0.8475, 0.8435], ["O", 0.4379, 0.481, 0.8443], ["O", 0.6144, 0.3315, 0.7818], ["Sc", 0.1798, 0.5029, 0.931], ["O", 0.6469, 0.3414, 0.6652], ["O", 0.8375, 0.9901, 0.9085], ["Sc", 0.4997, 0.6386, 0.7537], ["O", 0.6393, 0.1507, 0.8947], ["O", 0.4291, 0.9687, 0.783], ["Sc", 0.1898, 0.0016, 0.932], ["O", 0.6632, 0.8311, 0.9621], ["O", 0.6642, 0.6269, 0.7297], ["Sc", 0.2813, 0.7925, 0.7526], ["O", 0.0267, 0.5102, 0.6661], ["O", 0.6306, 0.0748, 0.7268], ["O", 0.3295, 0.6671, 0.9617], ["O", 0.9333, 0.0301, 0.7831], ["O", 0.1526, 0.821, 0.667], ["O", 0.1684, 0.1621, 0.9074], ["Sc", 0.2868, 0.5082, 0.8142], ["O", 0.8426, 0.6763, 0.961], ["O", 0.5016, 0.5047, 0.9632], ["O", 0.8466, 0.1706, 0.9624]]}, "structure_after_r2scan": {"lattice_angstrom": [[9.228, 5.328, 0.0], [-9.228, 5.328, 0.0], [0.0, 0.0, 43.614]], "sites_fractional": [["Si", 0.005, 0.499, 0.6283], ["Si", 0.1638, 0.8282, 0.6289], ["Si", 0.0003, 0.9967, 0.6288], ["Si", 0.1646, 0.3295, 0.6287], ["Si", 0.3371, 0.6737, 0.628], ["Si", 0.3319, 0.1659, 0.629], ["Si", 0.4987, 0.5034, 0.6279], ["Si", 0.6673, 0.8332, 0.6291], ["Si", 0.5034, 0.006, 0.6286], ["Si", 0.6637, 0.336, 0.6279], ["Si", 0.8336, 0.6637, 0.6287], ["Si", 0.8334, 0.1685, 0.63], ["C", 0.1681, 0.667, 0.6136], ["C", 0.3323, 0.9989, 0.6153], ["C", 0.166, 0.1644, 0.6143], ["C", 0.3308, 0.5012, 0.6145], ["C", 0.5041, 0.8384, 0.6141], ["C", 0.4968, 0.334, 0.6139], ["C", 0.6683, 0.6677, 0.6144], ["C", 0.8341, 0.0008, 0.6155], ["C", 0.6688, 0.1706, 0.6143], ["C", 0.8355, 0.4992, 0.6146], ["C", 0.9992, 0.8312, 0.6142], ["C", 0.9997, 0.3311, 0.6142], ["Si", 0.1668, 0.6667, 0.5706], ["Si", 0.3329, 0.9996, 0.5712], ["Si", 0.1665, 0.1661, 0.5709], ["Si", 0.3323, 0.5, 0.5709], ["Si", 0.501, 0.8344, 0.5708], ["Si", 0.4989, 0.3331, 0.5707], ["Si", 0.6672, 0.6671, 0.5709], ["Si", 0.8334, 0.0003, 0.5713], ["Si", 0.6674, 0.1674, 0.5709], ["Si", 0.8339, 0.4998, 0.5709], ["Si", 0.9997, 0.8329, 0.5709], ["Si", 0.9996, 0.3326, 0.5709], ["C", 0.1667, 0.5, 0.5563], ["C", 0.3333, 0.8333, 0.5563], ["C", 0.1667, 1.0, 0.5563], ["C", 0.3333, 0.3333, 0.5563], ["C", 0.5, 0.6667, 0.5563], ["C", 0.5, 0.1667, 0.5563], ["C", 0.6667, 0.5, 0.5563], ["C", 0.8333, 0.8333, 0.5563], ["C", 0.6667, 1.0, 0.5563], ["C", 0.8333, 0.3333, 0.5563], ["C", 0.0, 0.6667, 0.5563], ["C", 0.0, 0.1667, 0.5563], ["Si", 0.1667, 0.5, 0.5129], ["Si", 0.3333, 0.8333, 0.5129], ["Si", 0.1667, 1.0, 0.5129], ["Si", 0.3333, 0.3333, 0.5129], ["Si", 0.5, 0.6667, 0.5129], ["Si", 0.5, 0.1667, 0.5129], ["Si", 0.6667, 0.5, 0.5129], ["Si", 0.8333, 0.8333, 0.5129], ["Si", 0.6667, 1.0, 0.5129], ["Si", 0.8333, 0.3333, 0.5129], ["Si", 0.0, 0.6667, 0.5129], ["Si", 0.0, 0.1667, 0.5129], ["C", 0.1667, 0.6667, 0.4984], ["C", 0.3333, 0.0, 0.4984], ["C", 0.1667, 0.1667, 0.4984], ["C", 0.3333, 0.5, 0.4984], ["C", 0.5, 0.8333, 0.4984], ["C", 0.5, 0.3333, 0.4984], ["C", 0.6667, 0.6667, 0.4984], ["C", 0.8333, 0.0, 0.4984], ["C", 0.6667, 0.1667, 0.4984], ["C", 0.8333, 0.5, 0.4984], ["C", 0.0, 0.8333, 0.4984], ["C", 0.0, 0.3333, 0.4984], ["Si", 0.1667, 0.6667, 0.4551], ["Si", 0.3333, 0.0, 0.4551], ["Si", 0.1667, 0.1667, 0.4551], ["Si", 0.3333, 0.5, 0.4551], ["Si", 0.5, 0.8333, 0.4551], ["Si", 0.5, 0.3333, 0.4551], ["Si", 0.6667, 0.6667, 0.4551], ["Si", 0.8333, 0.0, 0.4551], ["Si", 0.6667, 0.1667, 0.4551], ["Si", 0.8333, 0.5, 0.4551], ["Si", 0.0, 0.8333, 0.4551], ["Si", 0.0, 0.3333, 0.4551], ["C", 1.0, 0.5, 0.4408], ["C", 0.1667, 0.8333, 0.4408], ["C", 0.0, 0.0, 0.4408], ["C", 0.1667, 0.3333, 0.4408], ["C", 0.3333, 0.6667, 0.4408], ["C", 0.3333, 0.1667, 0.4408], ["C", 0.5, 0.5, 0.4408], ["C", 0.6667, 0.8333, 0.4408], ["C", 0.5, 1.0, 0.4408], ["C", 0.6667, 0.3333, 0.4408], ["C", 0.8333, 0.6667, 0.4408], ["C", 0.8333, 0.1667, 0.4408], ["Si", 1.0, 0.5, 0.3974], ["Si", 0.1667, 0.8333, 0.3974], ["Si", 0.0, 0.0, 0.3974], ["Si", 0.1667, 0.3333, 0.3974], ["Si", 0.3333, 0.6667, 0.3974], ["Si", 0.3333, 0.1667, 0.3974], ["Si", 0.5, 0.5, 0.3974], ["Si", 0.6667, 0.8333, 0.3974], ["Si", 0.5, 1.0, 0.3974], ["Si", 0.6667, 0.3333, 0.3974], ["Si", 0.8333, 0.6667, 0.3974], ["Si", 0.8333, 0.1667, 0.3974], ["C", 0.1667, 0.6667, 0.383], ["C", 0.3333, 0.0, 0.383], ["C", 0.1667, 0.1667, 0.383], ["C", 0.3333, 0.5, 0.383], ["C", 0.5, 0.8333, 0.383], ["C", 0.5, 0.3333, 0.383], ["C", 0.6667, 0.6667, 0.383], ["C", 0.8333, 0.0, 0.383], ["C", 0.6667, 0.1667, 0.383], ["C", 0.8333, 0.5, 0.383], ["C", 0.0, 0.8333, 0.383], ["C", 0.0, 0.3333, 0.383], ["H", 0.1667, 0.6667, 0.3584], ["H", 0.3333, 0.0, 0.3584], ["H", 0.1667, 0.1667, 0.3584], ["H", 0.3333, 0.5, 0.3584], ["H", 0.5, 0.8333, 0.3584], ["H", 0.5, 0.3333, 0.3584], ["H", 0.6667, 0.6667, 0.3584], ["H", 0.8333, 0.0, 0.3584], ["H", 0.6667, 0.1667, 0.3584], ["H", 0.8333, 0.5, 0.3584], ["H", 0.0, 0.8333, 0.3584], ["H", 0.0, 0.3333, 0.3584], ["Si", 0.9986, 0.4977, 0.9994], ["Si", 0.1644, 0.8303, 0.9989], ["Si", 0.999, 0.9966, 0.9994], ["Si", 0.1669, 0.3318, 0.9995], ["Si", 0.33, 0.6633, 0.0001], ["Si", 0.3322, 0.1655, 0.9997], ["Si", 0.4997, 0.4992, 0.9999], ["Si", 0.6658, 0.8305, 0.0003], ["Si", 0.5014, 0.0031, 0.9996], ["Si", 0.6627, 0.3334, 0.0001], ["Si", 0.833, 0.6648, 0.9991], ["Si", 0.8335, 0.1645, 0.0001], ["C", 0.1649, 0.6649, 0.0138], ["C", 0.3319, 0.9982, 0.0134], ["C", 0.165, 0.1648, 0.0138], ["C", 0.332, 0.4987, 0.0141], ["C", 0.4985, 0.8321, 0.0136], ["C", 0.4968, 0.3318, 0.0148], ["C", 0.6671, 0.6653, 0.014], ["C", 0.8327, 0.9974, 0.014], ["C", 0.6676, 0.1673, 0.0143], ["C", 0.8332, 0.4993, 0.0138], ["C", 0.9994, 0.8315, 0.0139], ["C", 0.0006, 0.3325, 0.0138], ["Si", 0.1661, 0.6663, 0.0574], ["Si", 0.3329, 0.9997, 0.0572], ["Si", 0.1662, 0.1664, 0.0574], ["Si", 0.3328, 0.4995, 0.0575], ["Si", 0.4996, 0.833, 0.0574], ["Si", 0.4991, 0.3328, 0.0577], ["Si", 0.667, 0.6663, 0.0575], ["Si", 0.8333, 0.9993, 0.0575], ["Si", 0.6668, 0.1668, 0.0575], ["Si", 0.8335, 0.5, 0.0573], ["Si", 0.9999, 0.833, 0.0574], ["Si", 0.0002, 0.3334, 0.0574], ["C", 0.1667, 0.5, 0.072], ["C", 0.3333, 0.8333, 0.072], ["C", 0.1667, 1.0, 0.072], ["C", 0.3333, 0.3333, 0.072], ["C", 0.5, 0.6667, 0.072], ["C", 0.5, 0.1667, 0.072], ["C", 0.6667, 0.5, 0.072], ["C", 0.8333, 0.8333, 0.072], ["C", 0.6667, 1.0, 0.072], ["C", 0.8333, 0.3333, 0.072], ["C", 0.0, 0.6667, 0.072], ["C", 0.0, 0.1667, 0.072], ["Si", 0.1667, 0.5, 0.1155], ["Si", 0.3333, 0.8333, 0.1155], ["Si", 0.1667, 1.0, 0.1155], ["Si", 0.3333, 0.3333, 0.1155], ["Si", 0.5, 0.6667, 0.1155], ["Si", 0.5, 0.1667, 0.1155], ["Si", 0.6667, 0.5, 0.1155], ["Si", 0.8333, 0.8333, 0.1155], ["Si", 0.6667, 1.0, 0.1155], ["Si", 0.8333, 0.3333, 0.1155], ["Si", 0.0, 0.6667, 0.1155], ["Si", 0.0, 0.1667, 0.1155], ["C", 0.1667, 0.6667, 0.1299], ["C", 0.3333, 0.0, 0.1299], ["C", 0.1667, 0.1667, 0.1299], ["C", 0.3333, 0.5, 0.1299], ["C", 0.5, 0.8333, 0.1299], ["C", 0.5, 0.3333, 0.1299], ["C", 0.6667, 0.6667, 0.1299], ["C", 0.8333, 0.0, 0.1299], ["C", 0.6667, 0.1667, 0.1299], ["C", 0.8333, 0.5, 0.1299], ["C", 0.0, 0.8333, 0.1299], ["C", 0.0, 0.3333, 0.1299], ["Si", 0.1667, 0.6667, 0.1732], ["Si", 0.3333, 0.0, 0.1732], ["Si", 0.1667, 0.1667, 0.1732], ["Si", 0.3333, 0.5, 0.1732], ["Si", 0.5, 0.8333, 0.1732], ["Si", 0.5, 0.3333, 0.1732], ["Si", 0.6667, 0.6667, 0.1732], ["Si", 0.8333, 0.0, 0.1732], ["Si", 0.6667, 0.1667, 0.1732], ["Si", 0.8333, 0.5, 0.1732], ["Si", 0.0, 0.8333, 0.1732], ["Si", 0.0, 0.3333, 0.1732], ["C", 1.0, 0.5, 0.1875], ["C", 0.1667, 0.8333, 0.1875], ["C", 0.0, 0.0, 0.1875], ["C", 0.1667, 0.3333, 0.1875], ["C", 0.3333, 0.6667, 0.1875], ["C", 0.3333, 0.1667, 0.1875], ["C", 0.5, 0.5, 0.1875], ["C", 0.6667, 0.8333, 0.1875], ["C", 0.5, 1.0, 0.1875], ["C", 0.6667, 0.3333, 0.1875], ["C", 0.8333, 0.6667, 0.1875], ["C", 0.8333, 0.1667, 0.1875], ["Si", 1.0, 0.5, 0.2309], ["Si", 0.1667, 0.8333, 0.2309], ["Si", 0.0, 0.0, 0.2309], ["Si", 0.1667, 0.3333, 0.2309], ["Si", 0.3333, 0.6667, 0.2309], ["Si", 0.3333, 0.1667, 0.2309], ["Si", 0.5, 0.5, 0.2309], ["Si", 0.6667, 0.8333, 0.2309], ["Si", 0.5, 1.0, 0.2309], ["Si", 0.6667, 0.3333, 0.2309], ["Si", 0.8333, 0.6667, 0.2309], ["Si", 0.8333, 0.1667, 0.2309], ["C", 0.1667, 0.6667, 0.2454], ["C", 0.3333, 0.0, 0.2454], ["C", 0.1667, 0.1667, 0.2454], ["C", 0.3333, 0.5, 0.2454], ["C", 0.5, 0.8333, 0.2454], ["C", 0.5, 0.3333, 0.2454], ["C", 0.6667, 0.6667, 0.2454], ["C", 0.8333, 0.0, 0.2454], ["C", 0.6667, 0.1667, 0.2454], ["C", 0.8333, 0.5, 0.2454], ["C", 0.0, 0.8333, 0.2454], ["C", 0.0, 0.3333, 0.2454], ["H", 0.1667, 0.6667, 0.2699], ["H", 0.3333, 0.0, 0.2699], ["H", 0.1667, 0.1667, 0.2699], ["H", 0.3333, 0.5, 0.2699], ["H", 0.5, 0.8333, 0.2699], ["H", 0.5, 0.3333, 0.2699], ["H", 0.6667, 0.6667, 0.2699], ["H", 0.8333, 0.0, 0.2699], ["H", 0.6667, 0.1667, 0.2699], ["H", 0.8333, 0.5, 0.2699], ["H", 0.0, 0.8333, 0.2699], ["H", 0.0, 0.3333, 0.2699], ["O", 0.9203, 0.009, 0.8436], ["O", 0.471, 0.8139, 0.8969], ["O", 0.8337, 0.1724, 0.6685], ["Sc", 0.9924, 0.1496, 0.9328], ["O", 0.8279, 0.212, 0.7812], ["O", 0.9856, 0.8201, 0.9094], ["O", 0.3234, 0.1628, 0.9617], ["Sc", 0.1825, 0.98, 0.695], ["O", 0.8305, 0.9579, 0.721], ["O", 0.6163, 0.8206, 0.8415], ["O", 0.8392, 0.2245, 0.8437], ["O", 0.6256, 0.8307, 0.7798], ["Sc", 0.7537, 0.019, 0.7566], ["O", 0.8392, 0.4808, 0.9047], ["O", 0.1546, 0.8241, 0.9609], ["O", 0.1324, 0.0958, 0.7261], ["O", 0.8363, 0.6577, 0.6666], ["O", 0.3514, 0.6954, 0.6654], ["O", 0.4952, 0.5102, 0.6651], ["Sc", 0.9722, 0.1896, 0.8149], ["O", 0.9996, 0.9941, 0.9613], ["Sc", 0.4675, 0.1439, 0.8743], ["Sc", 0.2823, 0.8023, 0.8741], ["O", 0.6644, 0.8302, 0.6675], ["O", 0.8386, 0.7218, 0.8436], ["Sc", 0.4542, 0.3206, 0.8108], ["Sc", 0.7818, 0.8384, 0.8125], ["O", 0.3034, 0.1593, 0.842], ["O", 0.9063, 0.5029, 0.841], ["Sc", 0.4777, 0.6465, 0.8747], ["Sc", 0.9831, 0.4043, 0.7544], ["O", 0.8426, 0.7299, 0.7826], ["Sc", 0.2229, 0.2773, 0.7543], ["O", 0.135, 0.6197, 0.9007], ["Sc", 0.7861, 0.7712, 0.6979], ["O", 0.9889, 0.3177, 0.9099], ["Sc", 0.0027, 0.9015, 0.7573], ["O", 0.4274, 0.9664, 0.843], ["Sc", 0.7901, 0.794, 0.9307], ["O", 0.1209, 0.6019, 0.7287], ["O", 0.3135, 0.1534, 0.7795], ["Y", 0.7193, 0.015, 0.872], ["Sc", 0.7205, 0.472, 0.75], ["O", 0.5083, 0.0053, 0.9621], ["Sc", 0.9642, 0.6772, 0.8111], ["O", 0.9804, 0.7946, 0.7174], ["Sc", 0.462, 0.3536, 0.6919], ["O", 0.8401, 0.422, 0.7206], ["O", 0.3273, 0.164, 0.6675], ["Sc", 0.4667, 0.1184, 0.7523], ["O", 0.1205, 0.3503, 0.785], ["O", 0.6539, 0.3347, 0.9635], ["O", 0.8919, 0.499, 0.7809], ["Sc", 0.2779, 0.9847, 0.8124], ["O", 0.1554, 0.3165, 0.6664], ["O", 0.2992, 0.9736, 0.8987], ["O", 0.0031, 0.4989, 0.961], ["Sc", 0.5209, 0.8713, 0.692], ["Sc", 0.4658, 0.8282, 0.8126], ["Sc", 0.9931, 0.4174, 0.8697], ["O", 0.0524, 0.304, 0.7255], ["O", 0.4186, 0.7248, 0.7254], ["Sc", 0.3803, 0.346, 0.9345], ["O", 0.5567, 0.2876, 0.7226], ["O", 0.3539, 0.4225, 0.7233], ["O", 0.1295, 0.3483, 0.8468], ["O", 0.322, 0.6659, 0.8447], ["Sc", 0.4943, 0.8385, 0.9417], ["O", 0.17, 0.3318, 0.9609], ["Sc", 0.2727, 0.2997, 0.8714], ["O", 0.5193, 0.0228, 0.6662], ["Sc", 0.991, 0.1417, 0.6952], ["O", 0.3294, 0.6618, 0.7837], ["O", 0.1286, 0.8307, 0.781], ["O", 0.3129, 0.9541, 0.7253], ["Sc", 0.9866, 0.6463, 0.9315], ["Sc", 0.6972, 0.2312, 0.6957], ["Y", 0.2302, 0.511, 0.697], ["O", 0.6041, 0.3159, 0.8413], ["O", 0.3195, 0.4706, 0.9042], ["Sc", 0.9992, 0.8942, 0.8661], ["O", 0.4113, 0.4529, 0.7835], ["Sc", 0.9865, 0.6235, 0.6951], ["O", 0.4701, 0.3193, 0.8958], ["Y", 0.7023, 0.5088, 0.8726], ["O", 0.004, 0.9908, 0.667], ["O", 0.6536, 0.6644, 0.8979], ["Y", 0.7619, 0.2773, 0.932], ["Sc", 0.7666, 0.3284, 0.8128], ["O", 0.1274, 0.8334, 0.8432], ["O", 0.4334, 0.4698, 0.8444], ["O", 0.6063, 0.3141, 0.7815], ["Sc", 0.1761, 0.4962, 0.9315], ["O", 0.6461, 0.3376, 0.6653], ["O", 0.8329, 0.9825, 0.9091], ["Sc", 0.4939, 0.6257, 0.7534], ["O", 0.6349, 0.1406, 0.8945], ["O", 0.4228, 0.9554, 0.7829], ["Sc", 0.1851, 0.9937, 0.9326], ["O", 0.6599, 0.8255, 0.9621], ["O", 0.6587, 0.6127, 0.7293], ["Sc", 0.2748, 0.7795, 0.7525], ["O", 0.0245, 0.5039, 0.6658], ["O", 0.6249, 0.0608, 0.7266], ["O", 0.3264, 0.662, 0.9616], ["O", 0.928, 0.0185, 0.7831], ["O", 0.1494, 0.8142, 0.6666], ["O", 0.1661, 0.1568, 0.9082], ["Sc", 0.282, 0.4963, 0.8143], ["O", 0.8394, 0.6702, 0.9611], ["O", 0.4961, 0.4985, 0.9628], ["O", 0.8431, 0.165, 0.9626]]}, "definitions": "The barrier for holes is the channel's valence edge less the insulator's, and that for electrons is the insulator's conduction edge less the channel's. By our own rule, the glass's valence edge passes over one filled level for every 20 anions, which in oxides usually puts it 0.2 to 0.7 eV under the highest, and with nitrogen can put it further. Its conduction edge passes over up to as many empty levels that are spread over fewer than ten atoms.", "run_times": ["r²SCAN and HSE06 on the channel's crystal (8 atoms): 8 s on 16 vCPUs (Intel Xeon).", "melt, quench and vibrations of the glass with PET-MAD, 6 runs (105 atoms): 2,386 to 2,603 s each on 4 vCPUs (AMD EPYC).", "r²SCAN relaxation of the glass in the DFT code, 6 runs (105 atoms): 114 to 541 s each on 16 vCPUs (AMD EPYC, Intel Xeon).", "levels of the glass in the DFT code, once with HSE06 and twice with dielectric-dependent PBE0, 6 runs (105 atoms): 215 to 831 s each on 16 vCPUs (AMD EPYC, Intel Xeon).", "melt and quench of the insulator on the channel with PET-MAD, 10 runs (280 atoms): 1,102 to 3,342 s each on 16 vCPUs (AMD EPYC).", "r²SCAN relaxation of the stack in the DFT code, 10 runs (376 atoms): 159 to 550 s each on 16 vCPUs (AMD EPYC, Intel Xeon)."]}